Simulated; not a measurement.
{"step": "CH3CH2OH* → CH2CH2OH* + H*", "covered_by": "F*, 12 in the cell, or 11.8 a nm²", "face": "Ru(0001)", "about": "Part of a network of reactions for the thermal atomic layer deposition of Ru on itself. The slab was cut from the crystal at rev-vdW-DF2's lattice (a = 2.711, c = 4.276 Å), and is 6.4 Å thick, with its lowest 50% of atoms held. In rev-vdW-DF2's tests of this slab with Cl, CO and an adatom, a finer k-mesh than the energies' moved an energy of adsorption by up to 0.01 eV (0.5%), a wider cell (where the site was the same) by 0.01 eV (0.6%), and more held layers by 0.07 eV (3.3%), where the percentages are of those energies' mean size.", "method": "Plane-wave PAW DFT in our DFT code. rev-vdW-DF2 made the structures and vibrations, from starts that learned potentials proposed, and r²SCAN+rVV10, optB88-vdW and RPBE are single points on those structures. optB88-vdW is close kin to rev-vdW-DF2, so their agreement shows little. RPBE has no dispersion, so it binds large fragments too weakly, to the slab and to each other. A star marks what is adsorbed. Energies are electronic, with no zero-point energy unless they say so. PET-MAD ran with D3 dispersion. The slab is Ru64, with its lowest 32 atoms held, in a cell of 1.02 nm² by 25 Å, with a dipole correction. Its k-mesh is 2×2 shifted for structures and 3×3 shifted for energies, which are extrapolated from a Gaussian smearing of 0.2 eV. Each energy had a search for lower electronic states. rev-vdW-DF2's also tested for a magnet, and the other methods have spin only where it found one. In a bond or a structure the slab's atoms are marked (s) and the layer's (l), and z is from the slab's highest atom under the layer alone. Atoms count as bonded within 1.22 times the sum of their covalent radii plus 0.1 Å, and hollows of different stacking aren't told apart. Wavenumbers are with the slab held still, so by the reduced mass the stretch of a bond to one of its atoms is too low, by up to about half where that atom is much the lighter. The layer is held still too, so the stretch of a heavy atom's bond to one of its light atoms can be several times too low. The layer's copies are spectators, and whatever the equation names is added to them. Every structure has that same count, which stay whole on the slab but are arranged anew, and its energy is taken against the layer alone, as its own search arranged it, which needn't be the lowest way. What is added can squeeze the spectators into the rest of a small cell, which can cost more than on a wide face at this coverage. Only a metal atom that is added, bare or in a complex, may bond to spectators, and not if one of its ligands is their like. Any other bond to one counts as another species, and so as another step. Whether such a layer would form, or last at a process's temperature, isn't tested here. Each reactant and product is at its lowest found, in a cell of its own with the whole layer.", "the_layer_alone_in_rev-vdW-DF2": {"copies_by_their_bonds": {"F to 3 Ru": 8, "F to 1 Ru": 4}}, "search": "The learned potential PET-MAD began 18 scans and 40 guesses with the bonds half made, tried tops in 64 further arrangements of the spectators, and refined the lowest. DFT tried 2 of its lowest paths, and a lower one may exist. Moves between sites, of the spectators too, are taken to be faster than the step.", "known_errors": ["Against 15 barriers of small molecules on Ru, Rh, Ir and NiAl, derived from measurements (three are those of functionals that match molecular beams, one of them RPBE), the mean absolute error was 0.41 eV (46% of the mean size) in rev-vdW-DF2, 0.50 (55%) in r²SCAN+rVV10, 0.35 (39%) in optB88-vdW and 0.16 (18%) in RPBE. On average rev-vdW-DF2 put the 7 from the gas 0.56 eV (77%) too low, the 5 splittings on the surface 0.29 eV (31%) too low and the 3 recombinations 0.28 eV (22%) too high. In rev-vdW-DF2, 29 differences between them of over 0.2 eV (0.87 on average) were 58% off, and 86% had the right sign. So rev-vdW-DF2 missed our pass mark (0.2 eV and 25%, with differences under 50% off and 85% right in sign). RPBE met it. Trends between faces are barely tested. No measured case had a halogen, a precursor or a large ligand, or was on Mo or a silicide.", "That check is of clean faces. Among spectators only two values were checked, water's binding among O on Ru and CO's barrier to burning among O on Rh (with 0.44 of a layer, against the measured 0.5), and the mean absolute error was 0.18 eV (20% of the mean size) in rev-vdW-DF2, 0.33 (37%) in r²SCAN+rVV10, 0.18 (21%) in optB88-vdW and 0.27 (30%) in RPBE. These are too few for a pass.", "A lower arrangement may exist. A fragment that is no step's reactant has seldom had such a start.", "Of 161 random states and tops on covered faces, a search twice as long from another seed found one lower by over 0.1 eV for 29 (18%), by 1.12 eV at most, and only a higher one for 25. It found one for 1 of the 2 that had none.", "In 14 random cases with no spin in the narrower cells, VASP's r²SCAN+rVV10 gave the saddles' heights over their two ends within 0.008 eV of this program's on average (1.0% of their mean size), and 0.04 eV at worst."], "outcome": "The top is a saddle that was converged on DFT's forces, with a negative curvature along its mode. DFT relaxations from its two sides gave the structures before and after it. Those could stop at 0.05 eV/Å, so either may be a shelf and no true minimum.", "top_above_the_reactants_eV": {"covered": {"rev-vdW-DF2": 1.66, "r²SCAN+rVV10": 1.56, "optB88-vdW": 1.82, "RPBE": 2.36, "range": "0.80 eV, 43% of their mean size (0.26 eV without RPBE)"}, "clean": {"rev-vdW-DF2": 0.59, "r²SCAN+rVV10": 0.56, "optB88-vdW": 0.7, "RPBE": 0.87}}, "top_above_the_free_molecule_eV": {"covered": {"rev-vdW-DF2": 0.1, "r²SCAN+rVV10": -0.1, "optB88-vdW": 0.18, "RPBE": 1.78, "range": "1.88 eV, 348% of their mean size (0.28 eV without RPBE)", "signs": "differ"}, "clean": {"rev-vdW-DF2": -0.24, "r²SCAN+rVV10": -0.45, "optB88-vdW": -0.17, "RPBE": 0.84}}, "top_above_the_products_eV": {"covered": {"rev-vdW-DF2": 0.21, "r²SCAN+rVV10": 0.11, "optB88-vdW": 0.22, "RPBE": 0.18, "range": "0.11 eV, 61% of their mean size (0.11 eV without RPBE)"}, "clean": {"rev-vdW-DF2": 0.85, "r²SCAN+rVV10": 0.95, "optB88-vdW": 0.81, "RPBE": 0.74}}, "reaction_energy_eV": {"covered": {"rev-vdW-DF2": 1.45, "r²SCAN+rVV10": 1.44, "optB88-vdW": 1.6, "RPBE": 2.18, "range": "0.74 eV, 44% of their mean size (0.16 eV without RPBE)", "signs": "agree"}, "clean": {"rev-vdW-DF2": -0.26, "r²SCAN+rVV10": -0.38, "optB88-vdW": -0.11, "RPBE": 0.13}}, "rise_of_the_top_from_the_clean_face_eV": {"rev-vdW-DF2": 0.35, "r²SCAN+rVV10": 0.36, "optB88-vdW": 0.35, "RPBE": 0.94, "range": "0.59 eV, 118% of their mean size (0.01 eV without RPBE)", "signs": "agree"}, "rates": {"about": "By transition-state theory, at kT/h over the highest in free energy of the top and the two sides, with no tunnelling, diffusion or count of equivalent paths. Where two fragments meet, a constant is per site, and is to be multiplied by both coverages. The adsorbate's atoms vibrate harmonically on a rigid slab, with imaginary modes and those under 50 cm⁻¹ raised to that, which understates the entropy of what is loosely bound. They leave out the layer's own vibrations and the entropy of its arrangements.", "°C": [200, 300, 400], "forward": {"rev-vdW-DF2_zero_point_change_to_the_top_eV": -0.13, "rev-vdW-DF2_prefactor_over_the_top_at_300_°C_per_s": "2.7e+11", "log10_rate_constant_per_s": {"rev-vdW-DF2": [-4.9, -2.0, 0.0], "r²SCAN+rVV10": [-3.7, -1.1, 0.8], "optB88-vdW": [-6.6, -3.4, -1.2], "RPBE": [-12.3, -8.1, -5.2], "range": [8.6, 7.0, 6.0], "range_without_RPBE": [2.9, 2.3, 2.0]}}, "backward": {"rev-vdW-DF2_zero_point_change_to_the_top_eV": -0.02, "rev-vdW-DF2_prefactor_over_the_top_at_300_°C_per_s": "6.9e+12", "log10_rate_constant_per_s": {"rev-vdW-DF2": [10.7, 11.1, 11.4], "r²SCAN+rVV10": [11.8, 12.0, 12.2], "optB88-vdW": [10.7, 11.1, 11.4], "RPBE": [11.1, 11.4, 11.7], "range": [1.1, 0.9, 0.8], "range_without_RPBE": [1.1, 0.9, 0.8]}}, "from_the_gas": {"about": "Of an ideal gas that is trapped at every collision, and then either leaves or takes this step, on 15 sites a nm². It assumes a free way to where the path begins, which may be a ready hole in the layer, so the real chance may be orders of magnitude lower.", "collisions_per_site_and_s_at_10_Pa": [12000.0, 11000.0, 10000.0], "log10_chance_per_collision_if_the_way_in_is_free": {"rev-vdW-DF2": [-6.4, -6.3, -6.2], "r²SCAN+rVV10": [-4.3, -4.5, -4.7], "optB88-vdW": [-7.2, -6.9, -6.7], "RPBE": [-24.3, -21.1, -18.8], "range": [20.0, 16.6, 14.1], "range_without_RPBE": [2.9, 2.4, 2.0]}}}, "in_rev-vdW-DF2": {"apart": {"CH3CH2OH*": "O to 1 Ru", "CH2CH2OH*": "C to 1 Ru; O to 1 Ru", "H*": "H to 3 Ru"}, "along_the_path": {"before": {"eV_against_the_top_on_the_structures_mesh": -0.79, "parting_C1–H2_Å": 1.14, "bonded": "H to 1 Ru; O to 1 Ru"}, "top": {"eV_against_the_top_on_the_structures_mesh": 0.0, "parting_C1–H2_Å": 1.78, "bonded": "C to 1 Ru; H to 2 Ru; O to 1 Ru"}, "after": {"eV_against_the_top_on_the_structures_mesh": -0.04, "parting_C1–H2_Å": 2.1, "bonded": "C to 1 Ru; H to 3 Ru; O to 1 Ru"}}, "at_the_top": {"bonds_to_the_slab_Å": {"C1–Ru(s)": [2.24], "H2–Ru(s)": [1.74, 1.94], "O8–Ru(s)": [2.19]}, "own_bonds_Å": {"C1–H3": 1.1, "C1–H4": 1.1, "C1–C5": 1.5, "C5–H6": 1.09, "C5–H7": 1.1, "C5–O8": 1.46, "O8–H9": 1.0}, "bader_charge_e": 0.16, "bader_charges_e": {"C1": -0.21, "H2": -0.09, "H3": 0.12, "H4": 0.15, "C5": 0.43, "H6": 0.09, "H7": 0.06, "O8": -1.02, "H9": 0.62}, "work_function_eV": {"the_layer_alone": 7.5, "with_it": 6.75}, "wavenumbers_cm-1": "522i 184 219 256 295 326 361 492 654 757 771 873 904 1023 1099 1119 1207 1323 1365 1431 1438 1507 2927 2932 3035 3067 3139", "to_the_nearest_spectators_Å": ["H9–F(l) 1.61", "H4–F(l) 1.83", "H6–F(l) 2.04"], "structure_Å": "C1 0.00 0.00 2.23; H2 0.10 1.29 1.01; H3 -0.80 0.63 2.64; H4 -0.31 -1.06 2.28; C5 1.32 0.27 2.89; H6 1.54 1.34 3.01; H7 1.34 -0.20 3.89; O8 2.43 -0.30 2.15; H9 2.34 -1.29 2.27; Ru(s) 0.01 -0.11 -0.01; Ru(s) 1.42 2.22 -0.05; Ru(s) 2.67 -0.15 -0.03; F(l) 1.56 -2.65 1.91; F(l) -1.34 -2.51 1.86; F(l) 2.77 2.19 1.63"}}, "doubts": ["The barrier to getting through the layer from the gas has no estimate here, and may be what limits this step."], "run_times": ["a search for a fragment's layers with the learned potential PET-MAD (88 atoms): 1,569 s on 16 vCPUs (AMD EPYC).", "anneals by molecular dynamics, and relaxations with a learned potential, and not DFT (76 atoms): 120 s on one shared H100.", "relaxations with a learned potential, and not DFT (76 atoms): 2 s on one shared H100.", "rev-vdW-DF2 relaxation of a slab in our DFT code, 4 runs (76 atoms): 44 to 110 s each on 16 vCPUs (AMD EPYC).", "rev-vdW-DF2 single point on a slab in our DFT code, with a search for lower electronic states, 4 runs (76 to 85 atoms): 115 to 472 s each on 16 vCPUs (AMD EPYC, Intel Xeon).", "a search for a fragment's poses with the learned potential PET-MAD (73 atoms): 153 s on 16 vCPUs (AMD EPYC).", "a search for a step's saddles with the learned potential PET-MAD, 2 runs (73 to 85 atoms): 321 to 1,029 s each on 16 vCPUs (AMD EPYC, Intel Xeon).", "a search for a fragment's poses among spectators with the learned potential PET-MAD (85 atoms): 318 s on 16 vCPUs (AMD EPYC).", "rev-vdW-DF2 search for a saddle and its ends in our DFT code, with the learned potential PET-MAD choosing the steps (85 atoms): 713 s on 16 vCPUs (Intel Xeon).", "r²SCAN+rVV10 single point on a slab in our DFT code, with a search for lower electronic states, 2 runs (76 to 85 atoms): 130 to 204 s each on 16 vCPUs (AMD EPYC).", "optB88-vdW single point on a slab in our DFT code, with a search for lower electronic states, 2 runs (76 to 85 atoms): 79 to 162 s each on 16 vCPUs (AMD EPYC, Intel Xeon).", "RPBE single point on a slab in our DFT code, with a search for lower electronic states, 2 runs (76 to 85 atoms): 51 to 143 s each on 16 vCPUs (AMD EPYC, Intel Xeon).", "rev-vdW-DF2 force constants of an adsorbate by finite differences in our DFT code, 2 runs (85 atoms): 432 to 1,531 s each on 16 vCPUs (Intel Xeon)."]}